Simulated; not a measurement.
{"formula": "Sn4As3", "space_group": "R-3m", "property": "shifts of the vibrations at Γ with pressure", "method": {"name": "harmonic modes at Γ, from force constants by displacements in r²SCAN+rVV10, in cells with 2% less and more volume, with the shape and atoms relaxed", "program": "The DFT code, with our own scripts for the modes and their slopes", "known_error": "In our only test on a metal, Sb, the slope was nearly twice the measured one, while in 14 insulators without moments, half of 62 measured slopes, all under 10 cm⁻¹ per GPa, were met within 0.4."}, "notes": ["A Grüneisen parameter is −d ln ν/d ln V, and a slope is that times the frequency over the bulk modulus, both at zero pressure and 0 K.", "Under 50 cm⁻¹ neither a Grüneisen parameter nor a slope counts as a value, since a small error in the forces can change them much.", "In our tests, two codes' Grüneisen parameters differed by up to 0.15 for lines above 170 cm⁻¹, and mostly by up to 0.4 for those from 90 to 150, and none under 90 was compared. For a line near 90 cm⁻¹ that pressure softens fast, they were −5.9 and −4.4.", "In our tests on 20 non-magnetic metals in r²SCAN, 1.5 times the k-points along each axis changed the highest line's Grüneisen parameter by 3% or less in 18, and by 10 and 14% in the other two.", "The k-points can move a metal's low modes far: in our tests a denser mesh raised one by half in one metal, and made a large imaginary one real in another.", "The values leave out spin–orbit coupling."], "caution": "Some of these results are doubtful; see the notes after them.", "values": {"highest_mode_slope_cm-1_per_GPa": 2.0, "highest_mode_gruneisen_parameter": 0.64, "least_gruneisen_parameter_of_modes_from_50_cm-1": 0.3, "modes": [{"frequency_cm-1": 47, "symmetry": "Eu", "allowed_in": "infrared", "gruneisen_parameter": null, "slope_cm-1_per_GPa": null, "kinetic_energy_and_motion": "Sn 79%, As 21%"}, {"frequency_cm-1": 57, "symmetry": "Eg", "allowed_in": "Raman", "gruneisen_parameter": 3.2, "slope_cm-1_per_GPa": 3.3, "kinetic_energy_and_motion": "Sn 75%, As 25%"}, {"frequency_cm-1": 75, "symmetry": "A2u", "allowed_in": "infrared", "gruneisen_parameter": 4.4, "slope_cm-1_per_GPa": 6.0, "kinetic_energy_and_motion": "Sn 71%, As 29%"}, {"frequency_cm-1": 85, "symmetry": "A1g", "allowed_in": "Raman", "gruneisen_parameter": 2.6, "slope_cm-1_per_GPa": 4.0, "kinetic_energy_and_motion": "Sn 64%, As 36%"}, {"frequency_cm-1": 86, "symmetry": "Eg", "allowed_in": "Raman", "gruneisen_parameter": 2.9, "slope_cm-1_per_GPa": 4.5, "kinetic_energy_and_motion": "Sn 92%"}, {"frequency_cm-1": 115, "symmetry": "Eu", "allowed_in": "infrared", "gruneisen_parameter": 1.2, "slope_cm-1_per_GPa": 2.6, "kinetic_energy_and_motion": "As 74%, Sn 26%; stretches Sn–As"}, {"frequency_cm-1": 117, "symmetry": "A2u", "allowed_in": "infrared", "gruneisen_parameter": 1.0, "slope_cm-1_per_GPa": 2.1, "kinetic_energy_and_motion": "As 73%, Sn 27%; stretches Sn–As"}, {"frequency_cm-1": 136, "symmetry": "A1g", "allowed_in": "Raman", "gruneisen_parameter": 1.6, "slope_cm-1_per_GPa": 3.9, "kinetic_energy_and_motion": "Sn 80%, As 20%; stretches Sn–As"}, {"frequency_cm-1": 143, "symmetry": "Eg", "allowed_in": "Raman", "gruneisen_parameter": 0.3, "slope_cm-1_per_GPa": 0.9, "kinetic_energy_and_motion": "As 66%, Sn 34%; stretches Sn–As"}, {"frequency_cm-1": 158, "symmetry": "Eu", "allowed_in": "infrared", "gruneisen_parameter": 0.8, "slope_cm-1_per_GPa": 2.4, "kinetic_energy_and_motion": "As 73%, Sn 27%; stretches Sn–As"}, {"frequency_cm-1": 162, "symmetry": "A1g", "allowed_in": "Raman", "gruneisen_parameter": 0.5, "slope_cm-1_per_GPa": 1.3, "kinetic_energy_and_motion": "Sn 56%, As 44%"}, {"frequency_cm-1": 172, "symmetry": "A2u", "allowed_in": "infrared", "gruneisen_parameter": 0.64, "slope_cm-1_per_GPa": 2.0, "kinetic_energy_and_motion": "As 66%, Sn 34%"}], "bulk_modulus_GPa": 55, "percent_change_of_axes_for_1_percent_of_volume": {"a": 0.27, "c": 0.46}}, "structure": {"cell": {"a": 4.092, "c": 36.103}, "sites": [["Sn", "6c", 0, 0, 0.1357], ["Sn", "6c", 0, 0, 0.289], ["As", "3a", 0, 0, 0], ["As", "6c", 0, 0, 0.4297]], "relaxed_in": "r²SCAN+rVV10", "starting_structure": "a calculated one from the Materials Project"}, "ground_state": {"method": "r²SCAN+rVV10", "program": "dft", "energy_above_hull_meV_per_atom": 0, "magnetic_order": "none"}, "notes_on_the_results": {"notes": ["If it's really a metal, free electrons largely hide the infrared lines.", "A separate calculation of its harmonic spectrum, by frozen waves, found no imaginary mode at its own wavevectors."]}, "run_times": {"this_property": ["r²SCAN+rVV10 relaxation in a fixed cell, 5 runs (7 atoms, 675 k-points): from 6 s (3 steps) to 14 s (4 steps) on 16 vCPUs, summing to 50 s.", "r²SCAN+rVV10 finite-difference Γ-point phonons with their ground state, 3 runs (7 atoms, 675 k-points): 2.4 to 2.5 min each on 16 vCPUs (AMD EPYC), summing to 7.3 min.", "Together these used 2.2 vCPU-hours."]}}